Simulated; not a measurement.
{"formula": "Zr3Cu2Al4", "space_group": "C2/m", "property": "electric field gradients and quadrupole couplings", "method": {"name": "r²SCAN", "program": "dft", "known_error": "In our tests on 74 crystals, 83 quadrupole couplings of various elements lay typically 10% from the measured ones, and within 25% four times in five, though small ones can be far off."}, "notes": ["The gradients are for atoms at rest. Vzz is the tensor's principal value of largest size. A coupling is the size of eQVzz/h, for the isotope's tabulated quadrupole moment Q (Stone, IAEA, INDC(NDS)-0833, 2021). A site's number counts its element's sites in the structure's order."], "structure": {"cell": {"a": 9.818, "b": 4.312, "c": 8.108, "beta": 115.61}, "sites": [["Zr", "2a", 0, 0, 0], ["Zr", "4i", 0.3422, 0, 0.3275], ["Cu", "4i", 0.3743, 0, 0.7062], ["Al", "4i", 0.0704, 0, 0.3946], ["Al", "4i", 0.2809, 0, 0.937]], "relaxed_in": "r²SCAN", "starting_structure": "a calculated one from the Alexandria database"}, "values": {"sites": {"Zr1": {"Vzz_1e21_V_per_m2": -11.5, "asymmetry": 0.04, "isotope": "91Zr", "quadrupole_coupling_size_MHz": 48.8, "highest_NQR_line_MHz": 14.6}, "Zr2": {"Vzz_1e21_V_per_m2": -11.9, "asymmetry": 0.1, "isotope": "91Zr", "quadrupole_coupling_size_MHz": 50.6, "highest_NQR_line_MHz": 15.1}, "Cu": {"Vzz_1e21_V_per_m2": 1.02, "asymmetry": 0.19, "Vzz_axis": "at 81° to its shortest bond (to Al)", "isotope": "63Cu", "quadrupole_coupling_size_MHz": 5.44, "highest_NQR_line_MHz": 2.74}, "Al1": {"Vzz_1e21_V_per_m2": 2.72, "asymmetry": 0.52, "isotope": "27Al", "quadrupole_coupling_size_MHz": 9.63, "highest_NQR_line_MHz": 2.75}, "Al2": {"Vzz_1e21_V_per_m2": 2.01, "asymmetry": 0.42, "isotope": "27Al", "quadrupole_coupling_size_MHz": 7.14, "highest_NQR_line_MHz": 2.07}}}, "ground_state": {"method": "r²SCAN", "program": "dft", "energy_above_hull_meV_per_atom": 54, "magnetic_order": "none"}, "notes_on_the_results": {"notes": ["By Löwdin's projections, Cu's d orbitals hold 9.67 electrons, and dxy + dx²−y² − (dxz + dyz)/2 − dz² is −0.05, with z along the axis of Vzz. These counts move charge from anions to cations, so they compare only between sites with like neighbours, and to about 0.03 electron. A positive imbalance makes Vzz more positive, but uneven p orbitals, which aren't counted, often outweigh it.", "At Zr1, Zr2, Al1 and Al2, a coarser mesh of k-points may change the gradient by up to a quarter, or by 0.04 × 10²¹ V/m² where it is small."]}, "run_times": {"this_property": ["r²SCAN single point with electric field gradients, 2 runs (9 atoms): 18 s (1,323 k-points) and 26 s (2,800 k-points) on 16 vCPUs (AMD EPYC).", "r²SCAN single point (9 atoms, 576 k-points): 14 s on 16 vCPUs (AMD EPYC).", "Together these used 15 vCPU-minutes."]}}